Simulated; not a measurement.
{"formula": "W", "space_group": "Im-3m", "property": "sound speeds, the Debye temperature, and rough estimates of the thermal conductivity", "method": {"name": "Christoffel's equation for sound, starting from the crystal as relaxed in r²SCAN", "program": "dft", "run_in": "r²SCAN", "by_quantity": ["Debye temperature, longitudinal speed of sound, transverse speed of sound: r²SCAN, from the elastic constants"], "in_general": "The elastic constants, from strained cells in the ground state's own method, give the speeds and the Debye temperature. Cahill's model gives the conductivity of a glass, and Slack's formula a rough one for the crystal, with no scattering calculated and the anharmonicity guessed from Poisson's ratio. In our test on 51 measured crystals, with r²SCAN's elastic constants, Slack's was typically off by a factor of 2.6, either way. The ground state's own program gives the stresses. Our own scripts fit the elastic constants to them, and apply the published formulas."}, "structure": {"cell": {"a": 3.169}, "sites": [["W", "2a", 0, 0, 0]], "relaxed_in": "r²SCAN", "starting_structure": "a measured one from the Crystallography Open Database"}, "values": {"longitudinal_sound_speed_of_a_polycrystal_in_km/s": 5.3, "shear_sound_speed_of_a_polycrystal_in_km/s": 2.91, "Debye_mean_of_the_sound_speeds_in_km/s": 3.24, "highest_sound_speed_in_any_direction_in_km/s": 5.39, "lowest_sound_speed_in_any_direction_in_km/s": 2.83, "acoustic_impedance_of_a_polycrystal_in_MRayl": 101.6, "Debye_temperature_from_the_elastic_constants_in_K": 384, "least_lattice_thermal_conductivity_at_300_K_by_Cahill's_model_in_W/(m_K)": 0.88, "lattice_thermal_conductivity_at_300_K_by_Slack's_formula_in_W/(m_K)": null}, "notes_on_the_results": {"notes": ["Sound, from the elastic constants by the DFT code's r²SCAN: in a polycrystal 5.30 km/s lengthwise and 2.91 in shear, from a bulk modulus of 322 GPa, a shear modulus of 162 GPa and a density of 19.19 g/cm³. Its acoustic impedance is 101.6 MRayl.", "The three waves' speeds in km/s are 5.39, 2.83 and 2.83 along a. Over all directions they range from 2.83 to 5.39.", "Debye temperature: 384 K, from a mean speed of 3.24 km/s, which is over the single crystal's directions and weights the slowest waves most.", "Cahill's model gives 0.88 W/(m K) at 300 K for the conductivity that its lattice would have as a glass, which is roughly the least that it could have.", "In r²SCAN it is a metal, whose electrons carry and scatter heat, so Slack's estimate is left out."]}, "run_times": {"this_calculation": ["r²SCAN relaxation in a fixed cell for the elastic constants, 2 runs (1 atom, 30×30×30 k-mesh, 1 step): 5 to 8 s each on 16 vCPUs (AMD EPYC)."]}}